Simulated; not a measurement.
{"material": "amorphous SiO₂/largely crystalline HfO₂ with an oxide layer of 75% Zr and 25% Sr", "family": "dipole layers between amorphous silica and largely crystalline hafnia", "design": {"dopant": "Sr", "codopant": "Zr", "share": 75}, "added_cations_1e14_per_cm2": {"Sr": 1.81, "Zr": 5.44}, "method": "Learned potentials made this structure. NEP89 quenched the two films, and PET-MAD relaxed them, and then, with every mass set to 25 u, melted the middle of the stack at 5000 K, held it at 3200 K for 4.5 ps, cooled it to 1400 K in 9 ps and then to 100 K, and relaxed it. r²SCAN at 500 eV (PAW, Γ point, dipole correction) then relaxed it for up to 12 steps, towards 0.12 eV/Å. Atoms tagged 0 stayed where the potentials put them, and those tagged 2 moved as one body. The undoped stacks' and crystalline oxides' values were calculated beforehand in the DFT code, with the same PAW files. A threshold shift is the vacuum step of a blank, which is the same stack with a layer of HfO₂, less this stack's.", "check_against_measurements": "This method missed its check: for six elements, differences between mean shifts were 0.32 V off, where 0.25 was allowed and predicting no change gives 0.44. That supports a large change's direction, and not its size. The other quantities are unchecked. Measured with Sr alone, in other stacks: the most negative of five caps of unknown dose (Kirsch et al., Applied Physics Letters, 2008), whose shifts were 0.25 to 0.6 V in size (Sivasubramani et al., VLSI Symposium 2007). No measured shift was compared for Zr.", "limits": "There is no silicon channel, gate metal or fixed charge, and the layer was put at the interface by hand. The potentials have no explicit long-range electrostatics. PET-MAD's energies favour large dipoles more than r²SCAN's do, so it probably exaggerates differences between layers. The slab's free faces can set its gap. The melt's height is fixed by an assumed volume for each oxide, which the added thickness mostly repeats.", "note": "This is one small glass. Its step scatters from glass to glass by 0.6 to 1.2 V, depending on the layer, so only the mean of many is a prediction. A state's shares are as the DFT code divides it among the atoms, and another division would give other shares.", "zero_of_the_shifts": "The blank only adds HfO₂ to HfO₂, which should shift nothing, yet its vacuum step lies 0.26 ± 0.05 V from that of the stack with no layer, for an unknown cause. So the zero of these shifts is unsure by about that much, and those from the blank were mostly more negative than the measured ones.", "threshold_shift_of_all_cells_V": {"mean": -0.429, "standard_error": 0.064, "cells": 127, "mean_from_the_stack_with_no_layer": -0.161}, "r2SCAN": {"vacuum_step_hafnia_less_silica_eV": -1.011, "slab_gap_eV": 4.314, "highest_filled_state_shares": {"Si": 0.0, "O": 0.94, "Hf": 0.04, "Zr": 0.01, "Sr": 0.01}, "lowest_empty_state_shares": {"Si": 0.0, "O": 0.39, "Hf": 0.6, "Zr": 0.0, "Sr": 0.0}, "threshold_shift_V": -0.381, "largest_force_left_eV_per_angstrom": 0.098, "dopants": {"Sr": {"effective_coordination_number": 4.37, "oxygen_bond_angstrom": 2.479, "share_of_its_oxygens_on_Si": 0.12, "share_of_its_oxygens_on_Hf": 0.75}, "Zr": {"effective_coordination_number": 5.11, "oxygen_bond_angstrom": 2.061, "share_of_its_oxygens_on_Si": 0.04, "share_of_its_oxygens_on_Hf": 0.83}}, "Si_O_Si_bridges": 46, "oxygens_on_one_Si": 4, "O_O_bonds": 0}, "structure_from_the_learned_potentials": {"cell_angstrom": [10.5, 10.5, 29.0], "elements": "Si O O O O O O O O O Si Si O Si O O O O O Si O O Si Si Si O O Si O O O O O Si Si Si Si O O O Si O Si O O Si O Si O O O O O O O Si Si O O Si O Si Si O O Si O O O O O Si Hf Hf O Hf Hf O O O Hf O Hf O O O O O O O O O O O Hf Hf O O O O O O O O O O O Hf O O O Hf O Hf Hf O Hf O O Hf O Hf Hf O O Hf O O Hf O O Hf Hf O Hf O O O Hf O Hf O O Hf O Zr O Sr Sr O O O Zr O O O O Zr O O Zr O Zr Zr O O", "tags": "0100100000001111101000011001101000111101010101101010101100100110000111101112121222122222222111221122211212211212121112121222111221112121111212211111111111111111111111", "positions_angstrom": [[1.001, 0.464, 6.14], [0.951, 9.385, 9.887], [0.733, 9.462, 5.513], [10.414, 1.648, 5.798], [2.822, 8.773, 11.737], [9.079, 9.995, 8.477], [3.467, 5.588, 7.352], [7.79, 6.24, 5.152], [2.524, 7.428, 5.527], [0.857, 7.606, 7.465], [3.625, 1.691, 6.604], [9.263, 5.832, 5.734], [7.402, 0.721, 11.714], [4.312, 9.191, 11.354], [5.624, 2.172, 13.009], [7.572, 3.899, 12.176], [7.343, 6.479, 11.588], [1.061, 4.887, 7.701], [8.711, 1.49, 18.03], [0.24, 6.236, 8.095], [2.949, 3.075, 7.09], [9.174, 3.035, 7.831], [0.988, 7.881, 5.862], [8.141, 5.083, 11.297], [2.418, 4.028, 11.117], [4.939, 6.402, 5.204], [7.831, 2.153, 5.774], [0.778, 1.69, 12.474], [10.488, 6.531, 9.638], [4.55, 7.909, 7.284], [5.128, 1.539, 10.33], [6.599, 3.22, 7.831], [0.977, 0.293, 7.746], [2.572, 4.368, 7.964], [8.735, 1.489, 11.098], [0.039, 10.424, 9.037], [0.329, 6.348, 11.201], [7.414, 8.866, 10.29], [10.41, 6.859, 5.142], [5.338, 8.026, 11.843], [3.802, 6.824, 6.319], [7.927, 2.331, 9.998], [9.294, 2.764, 6.208], [8.057, 4.774, 9.68], [5.089, 1.95, 5.936], [6.52, 7.596, 10.807], [2.846, 4.029, 9.527], [7.906, 3.385, 8.809], [1.514, 2.679, 11.379], [3.947, 0.714, 7.837], [4.814, 10.426, 12.286], [9.305, 6.053, 7.359], [9.997, 0.938, 10.188], [6.349, 5.993, 7.314], [1.644, 5.456, 11.298], [5.802, 1.173, 11.799], [7.565, 9.588, 8.808], [6.233, 4.165, 5.377], [0.449, 7.82, 11.896], [6.339, 5.727, 5.707], [6.504, 0.295, 8.582], [4.967, 0.483, 9.084], [1.259, 9.175, 11.469], [2.498, 0.951, 5.692], [7.126, 8.416, 7.789], [6.422, 2.822, 6.244], [9.533, 4.225, 5.482], [9.65, 5.442, 11.856], [5.703, 6.998, 9.56], [3.55, 4.16, 12.237], [4.464, 9.592, 9.797], [5.906, 7.376, 8.019], [1.714, 3.013, 19.682], [6.892, 3.356, 13.984], [5.033, 9.718, 18.075], [8.784, 7.067, 23.429], [5.178, 8.455, 19.688], [1.781, 8.321, 21.845], [3.496, 9.596, 20.176], [1.784, 0.346, 22.04], [3.533, 9.733, 22.329], [5.283, 8.321, 21.847], [8.646, 2.723, 19.709], [0.036, 5.917, 23.853], [3.533, 3.11, 23.8], [8.784, 5.594, 22.043], [0.034, 8.357, 23.802], [5.282, 3.071, 21.843], [7.029, 3.109, 23.799], [7.033, 8.36, 23.804], [3.535, 0.67, 23.853], [7.072, 9.048, 20.107], [1.821, 4.636, 18.406], [3.514, 7.026, 20.161], [3.534, 4.482, 22.328], [0.034, 9.732, 22.331], [0.304, 3.787, 16.169], [8.503, 6.498, 18.861], [0.034, 3.109, 23.798], [7.032, 0.67, 23.858], [1.784, 3.072, 21.844], [6.867, 1.727, 19.751], [10.489, 1.713, 19.858], [3.534, 5.919, 23.856], [3.514, 4.241, 20.26], [8.783, 8.321, 21.847], [5.285, 0.346, 22.039], [2.063, 7.172, 15.847], [1.683, 1.855, 17.988], [5.282, 5.596, 22.04], [10.446, 4.219, 20.116], [7.033, 9.732, 22.333], [0.104, 6.435, 16.542], [1.785, 7.066, 23.427], [1.805, 2.258, 15.863], [1.975, 8.894, 15.223], [5.317, 2.897, 19.807], [8.782, 0.345, 22.044], [7.065, 4.267, 20.168], [5.284, 1.817, 23.427], [9.121, 9.329, 18.023], [8.783, 1.818, 23.428], [5.283, 7.067, 23.429], [7.032, 5.92, 23.853], [0.303, 6.994, 19.539], [3.351, 0.344, 18.159], [3.654, 1.79, 19.538], [0.034, 0.67, 23.854], [1.785, 1.819, 23.427], [5.524, 6.774, 18.634], [0.09, 9.485, 20.205], [1.883, 8.231, 19.668], [7.032, 4.483, 22.328], [1.729, 9.675, 18.197], [0.034, 4.483, 22.328], [3.145, 3.712, 15.499], [5.703, 4.94, 14.163], [3.91, 6.746, 15.056], [8.972, 8.268, 19.68], [1.786, 5.597, 22.037], [10.378, 5.435, 18.337], [3.53, 8.36, 23.799], [8.783, 3.071, 21.845], [3.661, 5.637, 18.737], [8.745, 4.025, 17.995], [6.703, 6.812, 14.775], [2.607, 7.158, 17.825], [4.098, 9.664, 14.668], [7.134, 10.245, 16.888], [7.077, 5.793, 16.384], [1.023, 0.068, 12.25], [5.167, 4.189, 18.227], [10.07, 5.461, 14.822], [3.376, 0.916, 16.253], [8.738, 3.942, 14.669], [8.624, 6.741, 14.311], [7.305, 1.988, 15.498], [9.089, 2.598, 16.299], [10.465, 1.105, 16.235], [9.641, 1.968, 12.37], [10.475, 0.366, 18.266], [6.292, 8.639, 15.209], [6.948, 5.36, 18.256], [3.568, 4.958, 14.113], [1.511, 5.793, 14.286], [1.342, 2.038, 13.928]]}, "structure_after_r2SCAN": {"cell_angstrom": [10.5, 10.5, 29.0], "elements": "Si O O O O O O O O O Si Si O Si O O O O O Si O O Si Si Si O O Si O O O O O Si Si Si Si O O O Si O Si O O Si O Si O O O O O O O Si Si O O Si O Si Si O O Si O O O O O Si Hf Hf O Hf Hf O O O Hf O Hf O O O O O O O O O O O Hf Hf O O O O O O O O O O O Hf O O O Hf O Hf Hf O Hf O O Hf O Hf Hf O O Hf O O Hf O O Hf Hf O Hf O O O Hf O Hf O O Hf O Zr O Sr Sr O O O Zr O O O O Zr O O Zr O Zr Zr O O", "tags": "0100100000001111101000011001101000111101010101101010101100100110000111101112121222122222222111221122211212211212121112121222111221112121111212211111111111111111111111", "positions_angstrom": [[1.001, 0.464, 6.14], [0.98, 9.433, 9.879], [0.733, 9.462, 5.513], [10.414, 1.648, 5.798], [2.824, 8.819, 11.752], [9.079, 9.995, 8.477], [3.467, 5.588, 7.352], [7.79, 6.24, 5.152], [2.524, 7.428, 5.527], [0.857, 7.606, 7.465], [3.625, 1.691, 6.604], [9.263, 5.832, 5.734], [7.376, 0.775, 11.746], [4.319, 9.252, 11.393], [5.566, 2.294, 12.976], [7.505, 3.96, 12.112], [7.347, 6.517, 11.512], [1.061, 4.887, 7.701], [8.49, 2.12, 17.971], [0.24, 6.236, 8.095], [2.949, 3.075, 7.09], [9.174, 3.035, 7.831], [0.988, 7.881, 5.862], [8.136, 5.127, 11.26], [2.408, 4.088, 11.104], [4.939, 6.402, 5.204], [7.831, 2.153, 5.774], [0.776, 1.77, 12.435], [10.458, 6.55, 9.631], [4.55, 7.909, 7.284], [5.128, 1.591, 10.31], [6.599, 3.22, 7.831], [0.977, 0.293, 7.746], [2.572, 4.368, 7.964], [8.713, 1.519, 11.114], [0.033, 10.442, 9.04], [0.309, 6.415, 11.196], [7.412, 8.905, 10.296], [10.41, 6.859, 5.142], [5.364, 8.087, 11.878], [3.802, 6.824, 6.319], [7.908, 2.332, 9.991], [9.294, 2.764, 6.208], [8.106, 4.781, 9.653], [5.089, 1.95, 5.936], [6.509, 7.644, 10.798], [2.861, 4.074, 9.525], [7.906, 3.385, 8.809], [1.486, 2.746, 11.314], [3.947, 0.714, 7.837], [4.801, 10.514, 12.284], [9.305, 6.053, 7.359], [9.965, 0.937, 10.199], [6.349, 5.993, 7.314], [1.622, 5.521, 11.28], [5.788, 1.266, 11.8], [7.565, 9.588, 8.808], [6.233, 4.165, 5.377], [0.421, 7.9, 11.858], [6.339, 5.727, 5.707], [6.504, 0.295, 8.582], [4.971, 0.505, 9.091], [1.268, 9.242, 11.467], [2.498, 0.951, 5.692], [7.126, 8.416, 7.789], [6.422, 2.822, 6.244], [9.533, 4.225, 5.482], [9.621, 5.533, 11.893], [5.672, 7.045, 9.565], [3.502, 4.258, 12.245], [4.475, 9.624, 9.828], [5.906, 7.376, 8.019], [1.497, 3.67, 19.567], [6.628, 3.734, 13.896], [4.818, 10.346, 17.967], [8.555, 7.754, 23.319], [4.959, 9.106, 19.576], [1.551, 9.008, 21.735], [3.267, 10.267, 20.06], [1.554, 1.033, 21.93], [3.304, 10.42, 22.218], [5.053, 9.008, 21.737], [8.434, 3.398, 19.609], [-0.193, 6.604, 23.743], [3.303, 3.797, 23.69], [8.554, 6.281, 21.933], [-0.196, 9.044, 23.692], [5.052, 3.757, 21.733], [6.8, 3.796, 23.689], [6.803, 9.046, 23.694], [3.305, 1.357, 23.743], [6.845, 9.705, 19.991], [1.574, 5.254, 18.268], [3.282, 7.701, 20.027], [3.304, 5.169, 22.218], [-0.196, 10.419, 22.221], [0.093, 4.24, 15.827], [8.27, 7.175, 18.712], [-0.196, 3.796, 23.688], [6.803, 1.357, 23.748], [1.554, 3.759, 21.734], [6.647, 2.418, 19.683], [10.276, 2.4, 19.779], [3.304, 6.606, 23.746], [3.282, 4.934, 20.145], [8.553, 9.008, 21.737], [5.056, 1.032, 21.929], [1.84, 7.634, 15.693], [1.455, 2.461, 17.899], [5.053, 6.283, 21.93], [10.216, 4.908, 20.016], [6.803, 10.419, 22.223], [-0.128, 6.904, 16.376], [1.555, 7.753, 23.317], [1.577, 2.742, 15.757], [1.736, 9.332, 15.022], [5.1, 3.579, 19.703], [8.553, 1.032, 21.934], [6.841, 4.957, 20.048], [5.054, 2.504, 23.317], [8.912, 9.952, 17.923], [8.554, 2.504, 23.318], [5.053, 7.754, 23.319], [6.802, 6.607, 23.743], [0.058, 7.676, 19.465], [3.14, 0.982, 18.115], [3.436, 2.481, 19.446], [-0.196, 1.356, 23.744], [1.555, 2.506, 23.317], [5.302, 7.428, 18.526], [-0.147, 10.169, 20.092], [1.652, 8.892, 19.556], [6.802, 5.17, 22.218], [1.516, 10.308, 18.088], [-0.195, 5.169, 22.218], [2.923, 4.201, 15.386], [5.473, 5.357, 13.984], [3.696, 7.169, 14.959], [8.735, 8.925, 19.581], [1.556, 6.284, 21.927], [10.144, 6.126, 18.27], [3.3, 9.047, 23.689], [8.553, 3.758, 21.735], [3.432, 6.297, 18.614], [8.568, 4.674, 17.869], [6.421, 7.304, 14.601], [2.32, 7.756, 17.694], [3.835, 10.259, 14.637], [6.945, 10.762, 16.725], [6.785, 6.346, 16.248], [1.053, 0.153, 12.217], [4.936, 4.852, 18.11], [9.814, 5.95, 14.635], [3.18, 1.478, 16.2], [8.398, 4.484, 14.589], [8.358, 7.236, 14.147], [7.088, 2.468, 15.449], [8.86, 3.171, 16.211], [10.219, 1.646, 16.167], [9.64, 2.036, 12.352], [10.251, 1.003, 18.215], [6.022, 9.124, 15.089], [6.72, 6.01, 18.131], [3.335, 5.398, 13.978], [1.294, 6.252, 14.125], [1.364, 2.156, 13.861]]}, "run_times": ["melt and quench of 2 cells with the learned potential PET-MAD, 64 runs (166 atoms): 2,000 to 5,212 s each on 4 vCPUs (AMD EPYC, Intel Xeon).", "r²SCAN relaxation, 128 runs (166 atoms): 101 to 847 s each on 16 vCPUs (AMD EPYC, Intel Xeon).", "HSE06 single point, 4 runs (166 atoms): 490 to 643 s each on 16 vCPUs (AMD EPYC)."]}